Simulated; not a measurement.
{"formula": "BaGe7P12", "space_group": "R-3", "property": "surface energy and band edges", "of": {"face": "(1 1 -2 0)", "termination": "half a plane of BaGe, with P at 0.25 Å beneath it as cut"}, "method": {"name": "r²SCAN on a slab, with HSE06 for the band edges that are marked so", "program": "dft", "known_error": "In our tests on ten faces, ionisation energies were on average 0.4 eV off in HSE06 and 0.8 in r²SCAN, and up to 1.1 and 1.7 too low (MgO), and seven faces' affinities 0.3 and 0.4 eV off on average, and up to 0.9 and 1.2; the surface energy is untested."}, "notes": ["The band edges are the crystal's own, and leave out the face's states in the gap.", "The cut leaves half of one plane on each side, and a face that ends in a whole plane can have very different values.", "The cut breaks 8.7 Ba–P (3.54 to 3.74 Å), 4.4 Ge–P (2.56 Å), 2.9 P–P (2.19 Å) and 1.5 Ge–Ge (2.45 Å) bonds per nm², for the two new faces together.", "The slab is bare and stoichiometric. A learned potential (PET-OMat) chose its cut and starting positions, from which r²SCAN relaxed it, with its middle held. A reconstruction may have been missed.", "The remaining notes are on the crystal's structure and ground state.", "The gap in r²SCAN is typically 20 to 30% too narrow, by our tests."], "caution": "Some of these results are doubtful; see the notes after them.", "structure": {"cell": {"a": 12.728, "c": 9.342}, "sites": [["Ba", "3a", 0, 0, 0], ["Ge", "3b", 0, 0, 0.5], ["Ge", "18f", 0.0296, 0.4284, 0.0461], ["P", "18f", 0.0047, 0.5701, 0.7062], ["P", "18f", 0.067, 0.8945, 0.6815]], "relaxed_in": "r²SCAN", "starting_structure": "a calculated one from the Open Quantum Materials Database", "slab": {"atoms": 120, "thickness_A": 19.1, "surface_cell": {"a": 9.34, "b": 15.02, "gamma": 78.0}}}, "values": {"surface_energy_J_per_m2": 0.83, "ionisation_energy_eV": 4.61, "electron_affinity_eV": 3.33, "ionisation_energy_hse06_eV": 4.8, "electron_affinity_hse06_eV": 3.18, "gap_at_face_eV": 0.14, "empty_surface_states_below_conduction_bottom_eV": 1.13, "tensile_surface_stress_averaged_over_directions_N_per_m": 0.8, "outer_atoms_move_out_from_slab_middle_A": {"Ge": 0.01, "Ba": -0.65}}, "ground_state": {"method": "r²SCAN", "program": "dft", "energy_above_hull_meV_per_atom": 0, "magnetic_order": "none"}, "notes_on_the_results": {"notes": ["Relaxing forms new P–P bonds of 2.23 Å in place of severed ones.", "It moves P atoms by up to 1.6 Å, so the values are of a face that has rearranged, and may no longer end as it was cut.", "The surface stress isn't converged with thickness: a thinner slab gives 0.5 N/m.", "Another cut of this face gives 0.71 J/m², as the mean of its two sides."]}, "run_times": {"this_property": ["The learned potential PET-OMat, first guess at the structure, which DFT may not use (20 atoms): 8 s on 4 vCPUs (AMD EPYC).", "The learned potential PET-OMat, screening and relaxations of candidate slabs, 3 runs (at most 128 atoms): from 1.7 min (1 face) to 9.1 min (13 faces) on 16 vCPUs, summing to 13 min.", "r²SCAN single point, 26 runs: from 7 s (40 atoms, 4 k-points, cell with vacuum) to 9.2 min (120 atoms, 28 k-points, cell with vacuum) on 16 vCPUs, summing to 51 min.", "r²SCAN single point, 2 runs (20 atoms): 7 s (54 k-points) and 10 s (36 k-points) on 4 vCPUs (AMD EPYC).", "r²SCAN single point, 2 runs (20 atoms): 18 s (36 k-points) and 18 s (72 k-points) on 4 vCPUs (AMD EPYC).", "r²SCAN single point, 3 runs: from 22 s (40 atoms, 9 k-points, cell with vacuum) to 2.4 min (80 atoms, 28 k-points, cell with vacuum) on 16 vCPUs (AMD EPYC), summing to 3.8 min.", "r²SCAN single point (40 atoms, 280 k-points): 6 s on one H100 GPU.", "r²SCAN relaxation in a fixed cell, 3 runs (cell with vacuum): from 29 s (40 atoms, 9 k-points, 7 steps) to 1.9 min (80 atoms, 15 k-points, 5 steps) on 16 vCPUs (AMD EPYC), summing to 3.2 min.", "r²SCAN relaxation in a fixed cell, 12 runs (cell with vacuum): from 53 s (60 atoms, 9 k-points, 8 steps) to 13 min (200 atoms, 8 k-points, 8 steps) on 16 vCPUs, summing to 40 min.", "r²SCAN single point with band energies, 5 runs (cell with vacuum): from 85 s (60 atoms, 12 k-points, bands at 17 k-points) to 17 min (200 atoms, 18 k-points, bands at 10 k-points) on 16 vCPUs (Intel Xeon), summing to 30 min.", "r²SCAN single point with band energies, 2 runs (20 atoms, bands at 1 k-point): 5 s (3×3×3 k-mesh) and 8 s (54 k-points) on 4 vCPUs (AMD EPYC).", "HSE06 single point with band energies (20 atoms, 54 k-points, bands at 3 k-points): 1.7 min on 16 vCPUs (Intel Xeon).", "HSE06 single point, 5 runs (cell with vacuum): from 58 s (40 atoms, 4 k-points) to 18 min (60 atoms, 9 k-points) on 16 vCPUs (Intel Xeon), summing to 44 min.", "HSE06 single point (120 atoms, 6 k-points, cell with vacuum): 14 min on 32 vCPUs (Intel Xeon).", "Together these used 57 vCPU-hours and 6 s of an H100.", "These runs were for 6 cuts of its faces together."]}}